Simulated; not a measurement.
{"formula": "LaNiRhGaAs", "space_group": "P4/nmm", "property": "electric field gradients and quadrupole couplings", "method": {"name": "r²SCAN", "program": "our DFT code", "known_error": "In our tests on 74 crystals, 83 quadrupole couplings of various elements lay typically 10% from the measured ones, and within 25% four times in five, though small ones can be far off."}, "notes": ["The gradients are for atoms at rest. Vzz is the tensor's principal value of largest size. A coupling is the size of eQVzz/h, for the isotope's tabulated quadrupole moment Q (Stone, IAEA, INDC(NDS)-0833, 2021).", "The gradient at Ni is less sure than the known error says. In our repeats of gradients over 0.3 × 10²¹ V/m² that passed our other checks, our DFT code's and VASP's sizes differed by over a quarter at 17 of 48 sites of Ni and 12 of 44 of Ir, against 4% of all others."], "caution": "Some of these results are doubtful; see the notes after them.", "structure": {"origin_choice": 2, "cell": {"a": 4.2, "c": 10.159}, "sites": [["La", "2c", 0.25, 0.25, 0.2352], ["Ni", "2a", 0.75, 0.25, 0], ["Rh", "2c", 0.25, 0.25, 0.6349], ["Ga", "2b", 0.75, 0.25, 0.5], ["As", "2c", 0.25, 0.25, 0.8809]], "relaxed_in": "r²SCAN", "starting_structure": "a calculated one from the Open Quantum Materials Database"}, "values": {"sites": {"La": {"Vzz_1e21_V_per_m2": 4.26, "asymmetry": 0.0, "isotope": "139La", "quadrupole_coupling_size_MHz": 21.2, "highest_NQR_line_MHz": 4.55}, "Ni": {"Vzz_1e21_V_per_m2": 1.6, "asymmetry": 0.0, "isotope": "61Ni", "quadrupole_coupling_size_MHz": 6.27, "highest_NQR_line_MHz": 3.13}, "Rh": {"Vzz_1e21_V_per_m2": -3.12, "asymmetry": 0.0}, "Ga": {"Vzz_1e21_V_per_m2": -1.18, "asymmetry": 0.0, "isotope": "69Ga", "quadrupole_coupling_size_MHz": 4.88, "highest_NQR_line_MHz": 2.44}, "As": {"Vzz_1e21_V_per_m2": 3.46, "asymmetry": 0.0, "Vzz_axis": "along c (towards a neighbouring Rh)", "isotope": "75As", "quadrupole_coupling_size_MHz": 26.0, "highest_NQR_line_MHz": 13.0}}}, "ground_state": {"method": "r²SCAN", "program": "our DFT code", "energy_above_hull_meV_per_atom": 121, "magnetic_order": "none"}, "notes_on_the_results": {"notes": ["By Löwdin's projections, As's p orbital along the axis of Vzz holds 1.23 electrons, and the two across it 1.30 each on average. These counts move charge from anions to cations, so they compare only between sites with like neighbours, and to about 0.03 electron. In our tests an imbalance of under 0.2 electron followed the gradient poorly.", "At La, Ni, Rh and Ga, a coarser mesh of k-points may change the gradient by up to a quarter, or by 0.04 × 10²¹ V/m² where it is small."]}, "run_times": {"this_property": ["Our DFT code, r²SCAN single point with electric field gradients (10 atoms, 2,250 k-points): 24 s on 16 vCPUs (AMD EPYC).", "Our DFT code, r²SCAN single point with electric field gradients (10 atoms, 1,024 k-points): 69 s on 4 vCPUs (Intel Xeon).", "Our DFT code, r²SCAN single point (10 atoms, 486 k-points): 50 s on 4 vCPUs (Intel Xeon).", "Together these used 14 vCPU-minutes."]}}